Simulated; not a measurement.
{"formula": "V6Cr5Mn", "space_group": "Immm", "property": "relaxed structure and formation energy", "method": {"name": "r²SCAN", "program": "dft", "known_error": "On magnetic metals in our tests, it missed measured formation enthalpies by 0.08 eV per atom and volumes by 2% on average. Its competing phases and elements may have used any of our builds. Put on one zero, their energies agreed within 0.13 meV per atom in nine of ten, but about one magnetic run in fifty ended in another state."}, "notes": ["A learned potential took the relaxation's first steps, and DFT finished it. No distortion of lower symmetry was looked for, except any that an order of spins or orbitals brings, so the crystal may be unstable against one.", "The hull is built from a list of measured and predicted phases of these elements, in the same method. Most of those were relaxed by a learned potential and then loosely by DFT, which in a few left the potential's cell as it was.", "In our tests the cohesive energies of 22 transition metals missed by 0.4 eV per atom on average, and a compound carries its elements' errors in proportion.", "The states at the Fermi level are averaged over about 0.1 eV.", "A label such as V1 counts that element's sites, in the structure's order.", "The formation energy is relative to bcc V, antiferromagnetic bcc Cr and antiferromagnetic δ-Mn (lower in r²SCAN than its usual form).", "Our list of phases has no other structure of this formula, so none was compared.", "r²SCAN puts the magnetic metals Cr, Fe and Co too low in energy beside many of their compounds, so one that has been made can seem unstable, most of all where that element is among its competing phases. In our tests, the formation energies of CoSb, Co₂P, Zr₂Co, HfCo₂, FeGe, FeSi and Cr₃Si lay about 0.1 to 0.2 eV per atom above measured ones, but those of Pt's alloys with Cr or Fe (CrPt₃, FePt, FePt₃ and Fe₃Pt) lay about as far below.", "r²SCAN can give a metal moments that are too large, or that the real one lacks, and can choose the wrong order."], "structure": {"cell": {"a": 4.161, "b": 5.88, "c": 12.47}, "sites": [["V", "4g", 0, 0.2497, 0], ["V", "8l", 0, 0.2503, 0.3331], ["Cr", "2b", 0, 0.5, 0.5], ["Cr", "4i", 0, 0, 0.1666], ["Cr", "4j", 0.5, 0, 0.334], ["Mn", "2c", 0.5, 0.5, 0]], "relaxed_in": "r²SCAN", "before_relaxation": {"source": "a calculated one from the Alexandria database", "space_group": "Immm", "cell": {"a": 4.096, "b": 5.81, "c": 12.389}, "sites": [["V", "4g", 0, 0.251, 0], ["V", "8l", 0, 0.2494, 0.334], ["Cr", "2b", 0, 0.5, 0.5], ["Cr", "4i", 0, 0, 0.1664], ["Cr", "4j", 0.5, 0, 0.3336], ["Mn", "2c", 0.5, 0.5, 0]]}}, "values": {"formation_energy_eV_per_atom": -0.02, "energy_above_hull_meV_per_atom": 17, "cohesive_energy_eV_per_atom": 4.08, "band_gap_eV": 0.0, "states_at_fermi_level_per_eV_per_atom": 0.83, "unenhanced_sommerfeld_coefficient_mJ_per_K2_per_mol_of_atoms": 1.95, "density_g_per_cm3": 6.76, "volume_Å3_per_atom": 12.71, "magnetic_order": "ferrimagnetic", "kind_of_order_is_decided_in_this_method": true, "net_moment_μB_per_formula_unit": 3.43, "dimensions_of_bonding": 3, "is_polar": false, "nearest_neighbours_Å": {"V–Cr": 2.54, "V–Mn": 2.55}, "neighbours": {"V1": "6 Cr (4 at 2.54 and 2 at 2.55 Å), 2 Mn at 2.55 Å and 6 V at 2.94 Å", "V2": "7 Cr at 2.55 Å, 1 Mn at 2.55 Å and 6 V at 2.94 Å", "Cr1": "8 V at 2.55 Å, 2 Mn at 2.94 Å and 4 Cr at 2.94 Å", "Cr2": "8 V (2 at 2.54 and 6 at 2.55 Å) and 6 Cr (4 at 2.94 and 2 at 2.95 Å)", "Cr3": "8 V (2 at 2.54 and 6 at 2.55 Å), 2 Mn at 2.94 Å and 4 Cr (2 at 2.94 and 2 at 2.95 Å)", "Mn": "8 V at 2.55 Å and 6 Cr at 2.94 Å"}, "lowest_mixture_of_other_formulas": [{"formula": "Cr", "share_of_atoms": 0.417}, {"formula": "V", "share_of_atoms": 0.417}, {"formula": "VMn", "space_group": "Pm-3m", "share_of_atoms": 0.167, "formation_energy_eV_per_atom": -0.224, "structure_is_from": "the Materials Project"}], "energy_above_that_mixture_meV_per_atom": 17}, "notes_on_the_results": {"notes": ["The relaxed crystal is itself among the listed phases, one from Alexandria."]}, "run_times": {"relaxation_and_ground_state": ["The learned potential PET-OMat, first guess at the structure, which DFT may not use (12 atoms): 11 s on 4 vCPUs (AMD EPYC).", "r²SCAN single point, 2 runs (12 atoms, spin-polarised): 47 s (64 k-points) and 83 s (243 k-points, light settings) on 4 vCPUs (AMD EPYC).", "r²SCAN relaxation, 6 runs: from 11 s (12 atoms, 243 k-points, 5 steps) to 58 s (24 atoms, 324 k-points, spin-polarised, 4 steps) on 16 vCPUs (AMD EPYC), summing to 3.6 min.", "r²SCAN single point, 6 runs (12 atoms, light settings): from 19 s (320 k-points) to 54 s (243 k-points, spin-polarised) on 4 vCPUs (AMD EPYC), summing to 3.4 min.", "r²SCAN single point, 66 runs (spin-polarised): from 10 s (12 atoms, 320 k-points, light settings) to 76 s (24 atoms, 160 k-points, light settings) on 16 vCPUs, summing to 23 min.", "r²SCAN single point with band energies (12 atoms, 560 k-points, bands at 249 k-points, spin-polarised): 18 s on 16 vCPUs (AMD EPYC).", "Together these used 7.4 vCPU-hours."]}}